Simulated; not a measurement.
{"formula": "Y3Bi2Sb", "space_group": "P-3m1", "property": "electric field gradients and quadrupole couplings", "method": {"name": "r²SCAN+rVV10", "program": "dft", "known_error": "In our tests on 74 crystals, 83 quadrupole couplings of various elements lay typically 10% from the measured ones, and within 25% four times in five, though small ones can be far off."}, "notes": ["The gradients are for atoms at rest. Vzz is the tensor's principal value of largest size. A coupling is the size of eQVzz/h, for the isotope's tabulated quadrupole moment Q (Stone, IAEA, INDC(NDS)-0833, 2021, and for Bi arXiv:2503.19488). A site's number counts its element's sites in the structure's order. The gradients are calculated with harder PAW data than usual, which can change the gradients at elements other than Bi by about a tenth.", "Spin–orbit coupling is left out, which can move the gradients at and beside Bi and Sb. In our tests it moved some heavy elements' by next to nothing, and Bi's in Bi₂Se₃ by over half."], "caution": "Some of these results are doubtful; see the notes after them.", "structure": {"cell": {"a": 4.419, "c": 10.85}, "sites": [["Y", "1a", 0, 0, 0], ["Y", "2d", "1/3", "2/3", 0.3378], ["Bi", "2d", "1/3", "2/3", 0.8316], ["Sb", "1b", 0, 0, 0.5]], "relaxed_in": "r²SCAN+rVV10", "starting_structure": "a calculated one from the Open Quantum Materials Database"}, "values": {"sites": {"Y1": {"Vzz_1e21_V_per_m2": -0.01}, "Y2": {"Vzz_1e21_V_per_m2": -0.01}, "Bi": {"Vzz_1e21_V_per_m2": 0.32, "asymmetry": 0.0, "Vzz_axis": "along c", "isotope": "209Bi", "quadrupole_coupling_size_MHz": 3.29, "highest_NQR_line_MHz": 0.549}, "Sb": {"Vzz_1e21_V_per_m2": -0.51, "asymmetry": 0.0, "isotope": "121Sb", "quadrupole_coupling_size_MHz": 6.73, "highest_NQR_line_MHz": 2.02}}}, "ground_state": {"method": "r²SCAN+rVV10", "program": "dft", "energy_above_hull_meV_per_atom": 1, "magnetic_order": "none"}, "notes_on_the_results": {"notes": ["At Bi, a coarser mesh of k-points changes the gradient by 21%.", "By Löwdin's projections, Bi's p orbital along the axis of Vzz holds 1.33 electrons, and the two across it 1.32 each on average. These counts move charge from anions to cations, so they compare only between sites with like neighbours, and to about 0.03 electron. In our tests an imbalance of under 0.2 electron followed the gradient poorly.", "At Y1, Y2 and Sb, a coarser mesh of k-points may change the gradient by up to a quarter, or by 0.04 × 10²¹ V/m² where it is small.", "At Y1 the asymmetry comes out as 0.00. Only Vzz is given as a value, and it shows only that the gradient is near zero, since in a metal so small a one may be mostly the k-mesh's noise.", "At Y2 the asymmetry comes out as 0.00. Only Vzz is given as a value, and it shows only that the gradient is near zero, since in a metal so small a one may be mostly the k-mesh's noise.", "The remaining notes are on the crystal's structure and ground state.", "Spin–orbit coupling takes the ground state's density of states at the Fermi level from 0.12 to 0.14 per eV per atom."]}, "run_times": {"this_property": ["r²SCAN+rVV10 single point with electric field gradients, 2 runs (6 atoms, 800 eV cutoff): 21 s (1,125 k-points) and 37 s (2,888 k-points) on 16 vCPUs (AMD EPYC).", "r²SCAN+rVV10 single point (6 atoms, 605 k-points): 19 s on 4 vCPUs (AMD EPYC).", "Together these used 17 vCPU-minutes."]}}